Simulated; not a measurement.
{"material": "amorphous SiO₂/largely crystalline HfO₂ with an oxide layer of 50% Bi and 50% Sc, at 3.6×10¹⁴ cations/cm²", "family": "thinner and thicker dipole layers between amorphous silica and largely crystalline hafnia", "design": {"dopant": "Sc", "codopant": "Bi", "share": 50, "cations": 4}, "added_cations_1e14_per_cm2": {"Bi": 1.81, "Sc": 1.81}, "method": "Learned potentials made this structure. NEP89 quenched the two films, and PET-MAD relaxed them, and then, with every mass set to 25 u, melted the middle of the stack at 5000 K, held it at 3200 K for 4.5 ps, cooled it to 1400 K in 9 ps and then to 100 K, and relaxed it. r²SCAN at 500 eV (PAW, Γ point, dipole correction) then relaxed it for up to 12 steps, towards 0.12 eV/Å. Atoms tagged 0 stayed where the potentials put them, and those tagged 2 moved as one body. The undoped stacks' and crystalline oxides' values were calculated beforehand in the DFT code, with the same PAW files. A threshold shift is the vacuum step of a blank, which is the same stack with a layer of HfO₂, less this stack's. The blank's layer has as many cations as this one. What HSE06 adds to the blank is taken from a blank with eight. No cell was tested for whether bonds still join the silica to the hafnia.", "check_against_measurements": "At this dose the method failed its check. With La, Al and Y, mean shifts from the blank were 0.165 V off, where predicting no shift gives 0.166, though the three came out in the measured order. From the stack with no layer, which wasn't the check's zero, they were 0.05 V off. The measured values were interpolated or scaled from other doses, and the other elements and quantities are unchecked at this one. No measured shift was compared for Bi. Measured with Sc alone, in other stacks: −0.05 V for a whole film of its oxide, with fixed charge taken out (Adachi et al., ECS Transactions 11(4), 157, 2007).", "limits": "There is no silicon channel, gate metal or fixed charge, and the layer was put at the interface by hand. The potentials have no explicit long-range electrostatics. PET-MAD's energies favour large dipoles more than r²SCAN's do, so it probably exaggerates differences between layers. The slab's free faces can set its gap. The melt's height is fixed by an assumed volume for each oxide, which the added thickness mostly repeats.", "note": "This is one small glass. Its step scatters from glass to glass by 0.6 to 1.2 V, depending on the layer, so only the mean of many is a prediction. A state's shares are as the DFT code divides it among the atoms, and another division would give other shares.", "zero_of_the_shifts": "The blank only adds HfO₂ to HfO₂, which should shift nothing, yet its vacuum step lies 0.21 ± 0.05 V from that of the stack with no layer, for an unknown cause. So the zero of these shifts is unsure by about that much, and those from the blank were mostly more negative than the measured ones.", "threshold_shift_of_all_cells_V": {"mean": -0.332, "standard_error": 0.062, "cells": 126, "mean_from_the_stack_with_no_layer": -0.119}, "r2SCAN": {"vacuum_step_hafnia_less_silica_eV": -1.415, "slab_gap_eV": 3.778, "highest_filled_state_shares": {"O": 0.93, "Si": 0.01, "Hf": 0.04, "Bi": 0.01, "Sc": 0.01}, "lowest_empty_state_shares": {"O": 0.42, "Si": 0.02, "Hf": 0.05, "Bi": 0.51, "Sc": 0.0}, "threshold_shift_V": 0.004, "largest_force_left_eV_per_angstrom": 0.101, "dopants": {"Bi": {"effective_coordination_number": 3.04, "oxygen_bond_angstrom": 2.113, "share_of_its_oxygens_on_Si": 0.67, "share_of_its_oxygens_on_Hf": 0.33}, "Sc": {"effective_coordination_number": 4.79, "oxygen_bond_angstrom": 2.09, "share_of_its_oxygens_on_Si": 0.5, "share_of_its_oxygens_on_Hf": 0.62}}, "Si_O_Si_bridges": 44, "oxygens_on_one_Si": 8, "O_O_bonds": 0}, "structure_from_the_learned_potentials": {"cell_angstrom": [10.5, 10.5, 28.0], "elements": "O Si O Si O O Si Si O Si O Si O O O O Si O O O O Si Si O O O Si O O O O O Si O O O O Si O O O O Si O O Si Si Si O O O Si O O Si O O O O O O Si Si O O O O O Si Si Si Si O Hf O O Hf O O O Hf Hf O O O Hf O Hf O Hf O O Hf O O O O Hf O O O O O Hf Hf O O Hf Hf O O Hf Hf O Hf O O Hf O O O O O O O O Hf O Hf O Hf O O O O O O Hf O O O Hf Hf Hf O O Bi Bi Sc O Sc O O O", "tags": "0011100001111100010101111001100101010111011010111111001101100000000000111122222221121211112122221211111121212222222221211112222111221212111121111111111111", "positions_angstrom": [[10.264, 2.8, 5.563], [2.263, 7.018, 7.107], [3.937, 7.918, 13.729], [6.578, 1.343, 12.438], [3.844, 7.546, 11.048], [3.798, 2.827, 8.352], [10.419, 5.594, 7.602], [8.931, 3.667, 6.071], [3.517, 6.931, 6.104], [4.599, 7.171, 12.443], [5.432, 1.926, 9.939], [4.038, 2.73, 9.918], [7.347, 5.033, 12.434], [2.825, 1.969, 10.679], [2.628, 7.058, 8.687], [5.298, 7.05, 7.928], [6.586, 6.3, 8.52], [6.909, 0.546, 13.851], [7.691, 7.498, 8.585], [8.637, 6.804, 10.863], [1.378, 5.684, 6.924], [9.327, 1.986, 11.701], [2.785, 0.426, 11.146], [9.404, 2.37, 10.103], [9.415, 0.436, 12.169], [4.754, 1.205, 6.41], [3.985, 2.627, 6.747], [6.355, 0.147, 11.285], [1.667, 1.546, 14.21], [5.816, 10.239, 8.381], [1.142, 0.468, 6.193], [3.945, 10.225, 10.23], [9.658, 3.0, 8.633], [1.23, 0.014, 11.014], [2.437, 2.69, 6.199], [2.304, 3.822, 12.952], [10.167, 6.987, 8.379], [7.19, 6.226, 11.408], [4.099, 4.095, 10.744], [5.435, 2.351, 13.044], [7.506, 3.908, 5.285], [1.248, 8.039, 10.606], [5.453, 0.292, 9.919], [3.308, 9.922, 7.503], [3.88, 0.122, 15.12], [5.055, 7.336, 6.34], [0.585, 9.412, 10.035], [9.04, 7.562, 9.465], [6.408, 5.77, 10.032], [7.784, 2.367, 12.071], [9.511, 9.055, 9.891], [3.155, 4.7, 11.91], [1.452, 8.335, 6.599], [1.031, 9.946, 8.599], [2.486, 7.064, 10.296], [10.392, 2.834, 12.636], [5.306, 8.948, 6.117], [2.131, 5.681, 11.096], [6.186, 7.324, 12.173], [5.923, 6.235, 5.475], [10.247, 4.506, 8.785], [1.723, 9.815, 7.178], [6.281, 4.722, 6.046], [6.855, 5.044, 7.536], [4.933, 3.802, 6.118], [8.547, 2.899, 7.454], [9.44, 5.187, 6.381], [0.447, 2.175, 8.048], [0.943, 2.064, 6.478], [4.836, 10.209, 7.075], [1.104, 3.006, 13.731], [2.572, 0.197, 14.161], [0.934, 2.424, 18.163], [0.644, 9.189, 17.307], [0.652, 6.439, 22.652], [0.646, 8.88, 22.713], [9.401, 2.493, 22.29], [2.397, 6.488, 20.693], [4.147, 6.438, 22.65], [2.398, 1.24, 20.709], [2.397, 7.734, 22.282], [4.29, 4.079, 17.302], [7.69, 5.332, 19.018], [9.398, 9.213, 20.9], [0.749, 7.804, 18.771], [5.9, 2.492, 22.291], [2.403, 5.012, 17.096], [5.843, 1.375, 18.614], [1.502, 9.473, 14.508], [2.431, 6.567, 18.503], [5.895, 6.492, 20.692], [3.873, 2.481, 18.436], [0.651, 5.075, 21.175], [2.398, 3.958, 20.893], [7.649, 8.881, 22.715], [0.649, 3.637, 22.709], [7.659, 0.511, 19.009], [9.398, 7.736, 22.283], [4.474, 3.336, 15.503], [4.107, 7.869, 18.469], [7.123, 3.128, 15.257], [0.657, 3.734, 15.108], [4.244, 10.489, 19.006], [9.415, 6.655, 18.527], [4.148, 10.327, 21.191], [0.61, 10.492, 19.09], [9.401, 6.488, 20.696], [0.461, 4.068, 17.099], [7.65, 10.328, 21.193], [5.9, 3.963, 20.896], [7.65, 1.195, 22.668], [2.399, 2.49, 22.291], [0.648, 10.327, 21.192], [9.402, 3.958, 20.891], [7.652, 5.075, 21.172], [0.652, 1.193, 22.668], [4.147, 8.879, 22.711], [9.483, 1.267, 18.454], [4.15, 1.193, 22.666], [9.418, 5.372, 16.954], [4.108, 5.36, 19.086], [2.367, 10.342, 17.185], [9.762, 0.106, 16.907], [5.9, 9.217, 20.903], [7.652, 3.638, 22.706], [5.899, 1.244, 20.709], [5.898, 7.735, 22.282], [5.806, 8.219, 16.458], [7.713, 7.652, 15.921], [5.744, 5.483, 17.095], [4.148, 5.074, 21.174], [2.398, 9.213, 20.9], [7.648, 7.684, 18.137], [9.4, 1.239, 20.71], [9.07, 2.946, 17.462], [7.647, 6.44, 22.646], [6.238, 3.139, 17.883], [2.4, 1.169, 18.651], [0.618, 5.26, 18.963], [3.19, 0.124, 12.666], [4.148, 3.636, 22.707], [7.588, 4.31, 16.848], [4.309, 9.445, 16.992], [5.872, 6.792, 18.559], [7.382, 5.801, 15.25], [4.274, 5.554, 12.796], [8.99, 0.158, 14.276], [2.041, 7.441, 14.535], [6.326, 4.343, 13.908], [5.669, 0.483, 16.845], [5.463, 1.642, 15.069], [9.7, 7.877, 16.719], [8.337, 8.72, 14.435], [2.351, 7.833, 16.579]]}, "structure_after_r2SCAN": {"cell_angstrom": [10.5, 10.5, 28.0], "elements": "O Si O Si O O Si Si O Si O Si O O O O Si O O O O Si Si O O O Si O O O O O Si O O O O Si O O O O Si O O Si Si Si O O O Si O O Si O O O O O O Si Si O O O O O Si Si Si Si O Hf O O Hf O O O Hf Hf O O O Hf O Hf O Hf O O Hf O O O O Hf O O O O O Hf Hf O O Hf Hf O O Hf Hf O Hf O O Hf O O O O O O O O Hf O Hf O Hf O O O O O O Hf O O O Hf Hf Hf O O Bi Bi Sc O Sc O O O", "tags": "0011100001111100010101111001100101010111011010111111001101100000000000111122222221121211112122221211111121212222222221211112222111221212111121111111111111", "positions_angstrom": [[10.264, 2.8, 5.563], [2.263, 7.018, 7.107], [4.001, 7.921, 13.672], [6.615, 1.263, 12.324], [3.928, 7.559, 10.998], [3.798, 2.827, 8.352], [10.419, 5.594, 7.602], [8.931, 3.667, 6.071], [3.517, 6.931, 6.104], [4.675, 7.174, 12.394], [5.46, 1.923, 9.934], [4.077, 2.745, 9.909], [7.391, 4.937, 12.309], [2.878, 2.001, 10.703], [2.628, 7.058, 8.687], [5.298, 7.05, 7.928], [6.586, 6.3, 8.52], [6.933, 0.46, 13.731], [7.691, 7.498, 8.585], [8.675, 6.77, 10.836], [1.378, 5.684, 6.924], [9.357, 1.932, 11.63], [2.788, 0.439, 11.081], [9.385, 2.331, 10.056], [9.439, 0.372, 12.045], [4.754, 1.205, 6.41], [3.985, 2.627, 6.747], [6.39, 0.069, 11.188], [1.741, 1.514, 14.094], [5.816, 10.239, 8.381], [1.142, 0.468, 6.193], [3.926, 10.249, 10.144], [9.658, 3.0, 8.633], [1.216, 0.102, 10.958], [2.437, 2.69, 6.199], [2.374, 3.793, 12.839], [10.167, 6.987, 8.379], [7.234, 6.188, 11.371], [4.134, 4.148, 10.662], [5.452, 2.256, 12.885], [7.506, 3.908, 5.285], [1.325, 8.109, 10.641], [5.447, 0.287, 9.882], [3.308, 9.922, 7.503], [3.97, 0.114, 14.952], [5.055, 7.336, 6.34], [0.588, 9.436, 10.042], [9.046, 7.558, 9.454], [6.402, 5.773, 10.02], [7.825, 2.297, 12.027], [9.53, 9.037, 9.898], [3.203, 4.727, 11.844], [1.452, 8.335, 6.599], [1.031, 9.946, 8.599], [2.536, 7.11, 10.29], [10.46, 2.768, 12.514], [5.306, 8.948, 6.117], [2.164, 5.738, 11.096], [6.267, 7.293, 12.167], [5.923, 6.235, 5.475], [10.247, 4.506, 8.785], [1.723, 9.815, 7.178], [6.281, 4.722, 6.046], [6.855, 5.044, 7.536], [4.933, 3.802, 6.118], [8.547, 2.899, 7.454], [9.44, 5.187, 6.381], [0.447, 2.175, 8.048], [0.943, 2.064, 6.478], [4.836, 10.209, 7.075], [1.178, 2.963, 13.581], [2.617, 0.149, 14.056], [1.077, 2.36, 17.909], [0.787, 9.14, 17.006], [0.814, 6.42, 22.347], [0.809, 8.862, 22.408], [9.564, 2.474, 21.986], [2.56, 6.469, 20.388], [4.31, 6.419, 22.345], [2.561, 1.222, 20.404], [2.56, 7.715, 21.977], [4.434, 4.065, 17.02], [7.842, 5.297, 18.722], [9.56, 9.194, 20.595], [0.89, 7.765, 18.48], [6.063, 2.474, 21.986], [2.547, 4.962, 16.82], [6.006, 1.321, 18.317], [1.543, 9.44, 14.444], [2.579, 6.532, 18.208], [6.058, 6.473, 20.387], [4.01, 2.389, 18.012], [0.813, 5.057, 20.87], [2.561, 3.94, 20.589], [7.812, 8.862, 22.41], [0.811, 3.619, 22.404], [7.816, 0.46, 18.72], [9.561, 7.718, 21.978], [4.673, 3.427, 15.179], [4.245, 7.832, 18.198], [7.259, 3.03, 15.05], [0.729, 3.727, 14.92], [4.409, 10.45, 18.72], [9.574, 6.629, 18.24], [4.311, 10.308, 20.886], [0.752, 10.437, 18.792], [9.564, 6.47, 20.391], [0.6, 4.025, 16.896], [7.812, 10.31, 20.888], [6.063, 3.944, 20.591], [7.812, 1.177, 22.363], [2.562, 2.472, 21.986], [0.811, 10.309, 20.887], [9.565, 3.94, 20.587], [7.814, 5.056, 20.868], [0.814, 1.175, 22.363], [4.309, 8.86, 22.406], [9.639, 1.216, 18.175], [4.312, 1.174, 22.362], [9.575, 5.331, 16.7], [4.266, 5.324, 18.782], [2.523, 10.242, 16.94], [9.896, 0.054, 16.627], [6.062, 9.198, 20.599], [7.815, 3.619, 22.401], [6.062, 1.226, 20.404], [6.06, 7.716, 21.977], [5.962, 8.117, 16.251], [7.873, 7.569, 15.645], [5.905, 5.436, 16.817], [4.311, 5.056, 20.869], [2.56, 9.195, 20.595], [7.828, 7.659, 17.864], [9.562, 1.221, 20.405], [9.226, 2.903, 17.217], [7.809, 6.422, 22.341], [6.368, 3.099, 17.622], [2.546, 1.104, 18.356], [0.784, 5.223, 18.692], [3.202, 0.003, 12.562], [4.31, 3.617, 22.402], [7.75, 4.254, 16.602], [4.476, 9.381, 16.732], [6.027, 6.769, 18.244], [7.543, 5.718, 15.014], [4.313, 5.567, 12.742], [9.031, 0.123, 14.135], [2.069, 7.377, 14.31], [6.361, 4.257, 13.788], [5.866, 0.384, 16.578], [5.553, 1.602, 14.888], [9.858, 7.815, 16.4], [8.435, 8.669, 14.16], [2.474, 7.723, 16.323]]}, "run_times": ["melt and quench of 2 cells with the learned potential PET-MAD, 64 runs (154 atoms): 2,175 to 4,203 s each on 4 vCPUs (AMD EPYC, Intel Xeon).", "r²SCAN relaxation, 128 runs (154 atoms): 75 to 1,168 s each on 16 vCPUs (AMD EPYC, Intel Xeon).", "HSE06 single point, 4 runs (154 atoms): 345 to 671 s each on 16 vCPUs (AMD EPYC, Intel Xeon)."]}